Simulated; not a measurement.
{"material": "amorphous Sn₀.₆Zn₀.₄O₁.₆ on Si", "family": "amorphous insulators on silicon, germanium and other cubic channels", "design": {"channel": "Si", "host": "Sn", "guest": "Zn", "share": 0.4, "nitrogen": 0}, "what": "one periodic stack of amorphous Sn₀.₆Zn₀.₄O₁.₆ and Si(001), with two interfaces", "formula": "Sn30Zn20O96Si88", "method": "A stack is periodic, with two abrupt interfaces on Si(001), and has no native oxide, interlayer, hydrogen or fixed charge. The insulator has just enough extra anions to take the electrons of the faces' cut bonds. The insulator was melted and quenched between the faces by the learned potential PET-MAD, with every mass set to 25 u, under restraints that keep the channel whole, its back bonds free of anions, the anions apart and the film unpolarised. Then r²SCAN relaxed it for up to about eight steps at one k-point, with the channel's inner planes held, and lined up the two sides by the potentials at their atoms. The insulator's edges are medians over 6 cells of the glass alone, which PET-MAD quenched and r²SCAN relaxed. They are from PBE0 with 1/ε∞ of exact exchange, in one snapshot of PET-MAD's zero-point and 300 K vibrations. The channel's edges are HSE06's at r²SCAN's lattice, with the valence edge raised as spin–orbit coupling raises r²SCAN's. The code is our DFT code, but for the channel's lattice and spin–orbit shift and the glass's ε∞, which are VASP's.", "check_against_measurements": {"summary": "This method failed its check, against internal photoemission from one group on 12 channels and photoemission from seven groups on silicon. Between channels, a change in the insulator's conduction edge over the channel's valence edge was 0.68 eV off (root mean square), where 0.5 was allowed and predicting no change gives 0.70. A change of insulator was 0.69 eV off for electrons, against 0.64, and 0.87 for holes, against 0.92. Without silica, both were about twice as far off as predicting no change. Against internal photoemission, the conduction edges of insulators other than silica lay 0.5 eV too low on silicon, on average, and 0.5 eV too high on germanium. Barriers for holes were 0.7 eV too high on average, and Al₂O₃'s and HfO₂'s on silicon 0.9 to 2.3 eV too high. Nine of the alloy channels weren't compared, SiGe among them. The channel's gap, which the barrier for electrons subtracts, is unchecked, as are the density, the permittivity and the bonds.", "properties": {}}, "caveats": ["The potential feels no long-range field, and it sets where the ions near the interface end up, and so the interface's dipole. Melting eight pairs again in r²SCAN moved their mean barriers by up to 0.7 eV, and the standard errors leave that out.", "A stack has a gap if r²SCAN gives it over 0.3 eV at its one k-point. The others are averaged in, and the mean is unsound if they are the majority.", "By our own rule, a cell is partly crystallised if its cations' strongest Bragg peak is over half a perfect crystal's. Glassy ones have 0.15 to 0.4 of it, and some lie between.", "The hybrid's gaps of these glasses can miss those of real films by about 2 eV either way. Silica's is 9.9 eV against a measured 8.9 (Afanas'ev and Stesmans, 2000)."], "this_stack": {"electron_barrier_ev": null, "hole_barrier_ev": null, "r2scan_gap_at_one_k_point_ev": 0.088}, "mean_of_all_stacks": {"electron_barrier_ev": null, "hole_barrier_ev": null, "percent_with_a_gap": 0.0}, "partly_crystallised": false, "strongest_bragg_peak_of_the_cations": 0.206, "mean_atom_of_the_channel_faces": {"bonds_to_insulator_anions": 2.125, "bonds_to_insulator_cations": 0.062, "bonds_along_the_face": 0.0, "share_with_under_four_bonds": 0.0}, "largest_force_left_ev_angstrom": 0.028, "quench_ps": 15.3, "structure_from_learned_potential": {"lattice_angstrom": [[10.88, 0.0, 0.0], [0.0, 10.88, 0.0], [0.0, 0.0, 31.95]], "sites_fractional": [["Si", 0.9847, 0.9761, 0.4295], ["Si", 0.2743, 0.2641, 0.4254], ["Si", 0.9825, 0.4564, 0.4228], ["Si", 0.255, 0.7684, 0.4287], ["Si", 0.4657, 0.9737, 0.4263], ["Si", 0.7628, 0.2657, 0.4273], ["Si", 0.4829, 0.4757, 0.4332], ["Si", 0.7511, 0.7985, 0.4361], ["Si", 0.1311, 0.3629, 0.3822], ["Si", 0.3718, 0.1193, 0.3823], ["Si", 0.1176, 0.8699, 0.383], ["Si", 0.3722, 0.6203, 0.3891], ["Si", 0.6205, 0.3743, 0.3851], ["Si", 0.875, 0.1213, 0.3865], ["Si", 0.6202, 0.8768, 0.3847], ["Si", 0.8842, 0.6043, 0.3818], ["Si", 0.9984, 0.2434, 0.3412], ["Si", 0.2438, 0.9973, 0.3406], ["Si", 0.9979, 0.7448, 0.3401], ["Si", 0.2496, 0.5014, 0.3422], ["Si", 0.4997, 0.247, 0.3413], ["Si", 0.7482, 0.0006, 0.342], ["Si", 0.4975, 0.7443, 0.3431], ["Si", 0.7431, 0.4956, 0.3404], ["Si", 0.125, 0.125, 0.298], ["Si", 0.375, 0.375, 0.298], ["Si", 0.125, 0.625, 0.298], ["Si", 0.375, 0.875, 0.298], ["Si", 0.625, 0.125, 0.298], ["Si", 0.875, 0.375, 0.298], ["Si", 0.625, 0.625, 0.298], ["Si", 0.875, 0.875, 0.298], ["Si", 0.0, 0.0, 0.2554], ["Si", 0.25, 0.25, 0.2554], ["Si", 0.0, 0.5, 0.2554], ["Si", 0.25, 0.75, 0.2554], ["Si", 0.5, 0.0, 0.2554], ["Si", 0.75, 0.25, 0.2554], ["Si", 0.5, 0.5, 0.2554], ["Si", 0.75, 0.75, 0.2554], ["Si", 0.125, 0.375, 0.2128], ["Si", 0.375, 0.125, 0.2128], ["Si", 0.125, 0.875, 0.2128], ["Si", 0.375, 0.625, 0.2128], ["Si", 0.625, 0.375, 0.2128], ["Si", 0.875, 0.125, 0.2128], ["Si", 0.625, 0.875, 0.2128], ["Si", 0.875, 0.625, 0.2128], ["Si", 0.0, 0.25, 0.1703], ["Si", 0.25, 0.0, 0.1703], ["Si", 0.0, 0.75, 0.1703], ["Si", 0.25, 0.5, 0.1703], ["Si", 0.5, 0.25, 0.1703], ["Si", 0.75, 0.0, 0.1703], ["Si", 0.5, 0.75, 0.1703], ["Si", 0.75, 0.5, 0.1703], ["Si", 0.125, 0.125, 0.1277], ["Si", 0.375, 0.375, 0.1277], ["Si", 0.125, 0.625, 0.1277], ["Si", 0.375, 0.875, 0.1277], ["Si", 0.625, 0.125, 0.1277], ["Si", 0.875, 0.375, 0.1277], ["Si", 0.625, 0.625, 0.1277], ["Si", 0.875, 0.875, 0.1277], ["Si", 0.9981, 0.999, 0.0827], ["Si", 0.2465, 0.2577, 0.0842], ["Si", 0.0017, 0.5018, 0.0846], ["Si", 0.2472, 0.7514, 0.0845], ["Si", 0.5048, 0.9997, 0.0862], ["Si", 0.7502, 0.2494, 0.0847], ["Si", 0.5016, 0.5008, 0.084], ["Si", 0.7505, 0.7521, 0.0837], ["Si", 0.1314, 0.3906, 0.0389], ["Si", 0.3804, 0.1313, 0.0468], ["Si", 0.1199, 0.8701, 0.0394], ["Si", 0.3795, 0.6322, 0.0428], ["Si", 0.6324, 0.3802, 0.0414], ["Si", 0.8754, 0.128, 0.0399], ["Si", 0.6304, 0.8807, 0.0408], ["Si", 0.8745, 0.6237, 0.0433], ["Si", 0.9878, 0.2742, 0.0004], ["Si", 0.2757, 0.9901, 0.006], ["Si", 0.0722, 0.7737, 0.9726], ["Si", 0.2451, 0.5398, 0.9948], ["Si", 0.516, 0.2373, 0.002], ["Si", 0.7295, 0.0244, 0.9951], ["Si", 0.4828, 0.778, 0.0004], ["Si", 0.7806, 0.4827, 0.9984], ["Sn", 0.4356, 0.5445, 0.7588], ["O", 0.6118, 0.601, 0.7468], ["O", 0.5288, 0.4746, 0.8865], ["O", 0.1848, 0.7316, 0.4733], ["Zn", 0.2142, 0.4616, 0.5716], ["Sn", 0.0122, 0.6712, 0.4976], ["O", 0.423, 0.9277, 0.7307], ["O", 0.3751, 0.6265, 0.8084], ["Sn", 0.8299, 0.0118, 0.7401], ["O", 0.0624, 0.6546, 0.8487], ["Sn", 0.2465, 0.9046, 0.617], ["O", 0.6004, 0.8523, 0.6665], ["Sn", 0.7063, 0.4505, 0.9], ["O", 0.8932, 0.8313, 0.8584], ["O", 0.0351, 0.5219, 0.4648], ["O", 0.6133, 0.1246, 0.9882], ["O", 0.1696, 0.049, 0.7459], ["O", 0.3359, 0.7636, 0.8789], ["O", 0.8612, 0.4124, 0.774], ["O", 0.8742, 0.3627, 0.4383], ["Sn", 0.3157, 0.3074, 0.6777], ["Zn", 0.9108, 0.2522, 0.9085], ["Sn", 0.0372, 0.4789, 0.6487], ["Sn", 0.3819, 0.3743, 0.9109], ["O", 0.1968, 0.015, 0.8648], ["O", 0.8107, 0.8621, 0.5922], ["O", 0.1727, 0.6579, 0.9739], ["O", 0.3615, 0.8704, 0.4402], ["O", 0.3386, 0.7491, 0.63], ["O", 0.3401, 0.548, 0.5438], ["O", 0.4825, 0.2677, 0.9526], ["O", 0.9702, 0.0934, 0.8877], ["O", 0.4674, 0.3728, 0.7818], ["O", 0.2695, 0.4536, 0.8679], ["O", 0.8179, 0.6719, 0.7064], ["Zn", 0.3182, 0.2455, 0.5124], ["O", 0.9441, 0.7141, 0.9576], ["O", 0.338, 0.6952, 0.7243], ["Sn", 0.1197, 0.0658, 0.9224], ["O", 0.7474, 0.0064, 0.9441], ["Zn", 0.514, 0.55, 0.5349], ["O", 0.3592, 0.4613, 0.7091], ["O", 0.1015, 0.8844, 0.9395], ["O", 0.5032, 0.5769, 0.6505], ["O", 0.6925, 0.8987, 0.7574], ["O", 0.1535, 0.2887, 0.7123], ["Sn", 0.1495, 0.3287, 0.8445], ["O", 0.8747, 0.6617, 0.7929], ["O", 0.1942, 0.0529, 0.5811], ["O", 0.2343, 0.4565, 0.6378], ["O", 0.0905, 0.6237, 0.5534], ["Zn", 0.7574, 0.9275, 0.6465], ["O", 0.237, 0.2858, 0.5643], ["O", 0.4642, 0.0166, 0.905], ["O", 0.6126, 0.4501, 0.5725], ["O", 0.0763, 0.0079, 0.468], ["O", 0.7361, 0.2742, 0.9221], ["Zn", 0.9461, 0.7063, 0.8991], ["O", 0.9239, 0.6236, 0.6327], ["O", 0.7155, 0.1843, 0.5591], ["O", 0.6112, 0.8245, 0.8353], ["O", 0.26, 0.1986, 0.8123], ["Sn", 0.609, 0.1205, 0.512], ["O", 0.887, 0.3809, 0.987], ["O", 0.9239, 0.4055, 0.6924], ["O", 0.677, 0.3777, 0.6954], ["Zn", 0.2441, 0.6285, 0.8562], ["O", 0.9703, 0.155, 0.6423], ["Zn", 0.8315, 0.0459, 0.5615], ["Sn", 0.9364, 0.5107, 0.827], ["Sn", 0.0137, 0.7874, 0.8026], ["O", 0.4117, 0.012, 0.6271], ["O", 0.5631, 0.7189, 0.5637], ["Sn", 0.1004, 0.1157, 0.691], ["O", 0.4544, 0.2973, 0.6348], ["O", 0.3142, 0.4594, 0.9601], ["O", 0.2177, 0.2119, 0.468], ["Sn", 0.1123, 0.0557, 0.806], ["Zn", 0.3868, 0.1699, 0.5948], ["O", 0.6991, 0.0855, 0.68], ["Zn", 0.5244, 0.7401, 0.622], ["Zn", 0.459, 0.7485, 0.8387], ["O", 0.458, 0.1832, 0.5393], ["O", 0.9922, 0.8412, 0.529], ["O", 0.5389, 0.5207, 0.476], ["O", 0.2471, 0.8584, 0.5516], ["Zn", 0.8273, 0.2468, 0.8113], ["O", 0.5113, 0.0381, 0.4682], ["O", 0.1859, 0.872, 0.8001], ["O", 0.9868, 0.3835, 0.873], ["Zn", 0.7556, 0.729, 0.8352], ["Sn", 0.6295, 0.9944, 0.8102], ["Sn", 0.7064, 0.7907, 0.5365], ["O", 0.1185, 0.6131, 0.6822], ["O", 0.7192, 0.5288, 0.9555], ["Zn", 0.5541, 0.3678, 0.8318], ["Sn", 0.9602, 0.7367, 0.584], ["Sn", 0.9831, 0.7485, 0.6838], ["O", 0.1935, 0.9483, 0.6774], ["O", 0.9493, 0.9629, 0.7883], ["Sn", 0.7815, 0.3662, 0.5543], ["O", 0.0265, 0.2124, 0.9557], ["O", 0.734, 0.1252, 0.7801], ["Sn", 0.772, 0.5065, 0.7283], ["Sn", 0.5913, 0.4199, 0.634], ["O", 0.7083, 0.9694, 0.5257], ["O", 0.9906, 0.1105, 0.549], ["O", 0.3737, 0.884, 0.9892], ["O", 0.4614, 0.0653, 0.8085], ["Zn", 0.4229, 0.8433, 0.921], ["O", 0.6705, 0.7678, 0.4763], ["O", 0.2414, 0.2311, 0.8963], ["O", 0.0665, 0.8235, 0.6259], ["O", 0.7011, 0.0661, 0.8635], ["O", 0.0706, 0.7841, 0.7384], ["Sn", 0.8169, 0.2462, 0.6728], ["O", 0.8887, 0.912, 0.6891], ["O", 0.5286, 0.7435, 0.9547], ["O", 0.8469, 0.6639, 0.5361], ["O", 0.7298, 0.3683, 0.8423], ["O", 0.9252, 0.1627, 0.7211], ["O", 0.4162, 0.1774, 0.7099], ["O", 0.0149, 0.215, 0.8088], ["O", 0.7021, 0.2199, 0.4703], ["Sn", 0.3126, 0.6059, 0.6692], ["Sn", 0.3594, 0.1066, 0.8612], ["O", 0.761, 0.3384, 0.6222], ["Zn", 0.4017, 0.2051, 0.7695], ["O", 0.4861, 0.2423, 0.873], ["Sn", 0.115, 0.9782, 0.5276], ["Sn", 0.6095, 0.1361, 0.915], ["Sn", 0.2478, 0.8676, 0.7364], ["O", 0.2425, 0.0785, 0.967], ["Zn", 0.8401, 0.9732, 0.8892], ["Zn", 0.0312, 0.3441, 0.7519], ["Zn", 0.2713, 0.698, 0.5338], ["Sn", 0.4982, 0.0197, 0.6836], ["O", 0.8686, 0.8906, 0.4463], ["O", 0.8235, 0.6724, 0.4234], ["O", 0.3794, 0.365, 0.4407], ["O", 0.215, 0.1864, 0.6439], ["O", 0.8128, 0.5854, 0.8723], ["O", 0.0961, 0.4485, 0.7982], ["Sn", 0.0892, 0.2076, 0.5932], ["O", 0.0261, 0.3825, 0.5967], ["Zn", 0.6516, 0.7622, 0.719]]}, "structure_after_r2scan": {"lattice_angstrom": [[10.88, 0.0, 0.0], [0.0, 10.88, 0.0], [0.0, 0.0, 31.95]], "sites_fractional": [["Si", 0.9869, 0.9671, 0.4278], ["Si", 0.2726, 0.2632, 0.4264], ["Si", 0.9781, 0.4663, 0.4223], ["Si", 0.2591, 0.7718, 0.4274], ["Si", 0.4677, 0.9787, 0.4262], ["Si", 0.7655, 0.2691, 0.427], ["Si", 0.4823, 0.4741, 0.4329], ["Si", 0.7492, 0.7927, 0.4347], ["Si", 0.1303, 0.3677, 0.3841], ["Si", 0.3709, 0.1215, 0.3826], ["Si", 0.1209, 0.8688, 0.3813], ["Si", 0.3734, 0.6202, 0.3894], ["Si", 0.6207, 0.3735, 0.3851], ["Si", 0.8745, 0.1186, 0.3879], ["Si", 0.6208, 0.8827, 0.3847], ["Si", 0.876, 0.6029, 0.3791], ["Si", 0.9993, 0.244, 0.3424], ["Si", 0.2458, 0.9986, 0.34], ["Si", 0.9958, 0.7437, 0.3399], ["Si", 0.2503, 0.5017, 0.3423], ["Si", 0.4995, 0.2471, 0.3411], ["Si", 0.7495, 0.002, 0.3416], ["Si", 0.4991, 0.7454, 0.3436], ["Si", 0.7408, 0.4917, 0.3386], ["Si", 0.125, 0.125, 0.298], ["Si", 0.375, 0.375, 0.298], ["Si", 0.125, 0.625, 0.298], ["Si", 0.375, 0.875, 0.298], ["Si", 0.625, 0.125, 0.298], ["Si", 0.875, 0.375, 0.298], ["Si", 0.625, 0.625, 0.298], ["Si", 0.875, 0.875, 0.298], ["Si", 0.0, 0.0, 0.2554], ["Si", 0.25, 0.25, 0.2554], ["Si", 0.0, 0.5, 0.2554], ["Si", 0.25, 0.75, 0.2554], ["Si", 0.5, 0.0, 0.2554], ["Si", 0.75, 0.25, 0.2554], ["Si", 0.5, 0.5, 0.2554], ["Si", 0.75, 0.75, 0.2554], ["Si", 0.125, 0.375, 0.2128], ["Si", 0.375, 0.125, 0.2128], ["Si", 0.125, 0.875, 0.2128], ["Si", 0.375, 0.625, 0.2128], ["Si", 0.625, 0.375, 0.2128], ["Si", 0.875, 0.125, 0.2128], ["Si", 0.625, 0.875, 0.2128], ["Si", 0.875, 0.625, 0.2128], ["Si", 0.0, 0.25, 0.1703], ["Si", 0.25, 0.0, 0.1703], ["Si", 0.0, 0.75, 0.1703], ["Si", 0.25, 0.5, 0.1703], ["Si", 0.5, 0.25, 0.1703], ["Si", 0.75, 0.0, 0.1703], ["Si", 0.5, 0.75, 0.1703], ["Si", 0.75, 0.5, 0.1703], ["Si", 0.125, 0.125, 0.1277], ["Si", 0.375, 0.375, 0.1277], ["Si", 0.125, 0.625, 0.1277], ["Si", 0.375, 0.875, 0.1277], ["Si", 0.625, 0.125, 0.1277], ["Si", 0.875, 0.375, 0.1277], ["Si", 0.625, 0.625, 0.1277], ["Si", 0.875, 0.875, 0.1277], ["Si", 0.9981, 0.9989, 0.0829], ["Si", 0.2462, 0.2579, 0.0843], ["Si", 0.0035, 0.5013, 0.0841], ["Si", 0.2482, 0.7506, 0.0846], ["Si", 0.5043, 0.0008, 0.0859], ["Si", 0.7501, 0.2487, 0.0846], ["Si", 0.5013, 0.5007, 0.0842], ["Si", 0.7496, 0.7548, 0.0838], ["Si", 0.1321, 0.3894, 0.0381], ["Si", 0.3777, 0.1307, 0.0463], ["Si", 0.1204, 0.8703, 0.04], ["Si", 0.3806, 0.6315, 0.0427], ["Si", 0.6297, 0.3781, 0.0416], ["Si", 0.8753, 0.1271, 0.0397], ["Si", 0.6296, 0.8814, 0.0403], ["Si", 0.8665, 0.6183, 0.0443], ["Si", 0.987, 0.2732, 0.0007], ["Si", 0.2756, 0.9873, 0.0059], ["Si", 0.0684, 0.7707, 0.9748], ["Si", 0.2452, 0.5398, 0.9956], ["Si", 0.5143, 0.2364, 0.0021], ["Si", 0.7284, 0.0255, 0.9953], ["Si", 0.4837, 0.7765, 0.0006], ["Si", 0.7778, 0.4777, 0.9981], ["Sn", 0.435, 0.5511, 0.7591], ["O", 0.6121, 0.6062, 0.7472], ["O", 0.5269, 0.4759, 0.8869], ["O", 0.1878, 0.7387, 0.4723], ["Zn", 0.2185, 0.4701, 0.571], ["Sn", 0.016, 0.6908, 0.496], ["O", 0.4212, 0.9321, 0.732], ["O", 0.3742, 0.6335, 0.8087], ["Sn", 0.8288, 0.0224, 0.7382], ["O", 0.062, 0.6579, 0.8489], ["Sn", 0.2493, 0.9125, 0.6163], ["O", 0.6036, 0.8587, 0.6661], ["Sn", 0.7044, 0.4513, 0.8997], ["O", 0.8909, 0.8312, 0.8596], ["O", 0.0237, 0.5406, 0.4637], ["O", 0.6118, 0.1248, 0.9872], ["O", 0.1685, 0.0526, 0.7467], ["O", 0.3338, 0.7694, 0.8794], ["O", 0.8631, 0.4167, 0.7747], ["O", 0.8756, 0.3668, 0.4383], ["Sn", 0.3193, 0.3147, 0.6781], ["Zn", 0.9109, 0.2539, 0.9087], ["Sn", 0.0405, 0.489, 0.6476], ["Sn", 0.3802, 0.3765, 0.911], ["O", 0.1942, 0.0184, 0.8662], ["O", 0.8141, 0.8745, 0.5914], ["O", 0.1722, 0.6583, 0.9749], ["O", 0.3648, 0.8736, 0.4395], ["O", 0.3419, 0.7564, 0.6292], ["O", 0.3433, 0.5596, 0.544], ["O", 0.481, 0.27, 0.953], ["O", 0.9669, 0.0936, 0.8881], ["O", 0.4606, 0.3782, 0.7823], ["O", 0.2689, 0.4578, 0.868], ["O", 0.82, 0.6777, 0.706], ["Zn", 0.3271, 0.2537, 0.5118], ["O", 0.9418, 0.7051, 0.9604], ["O", 0.3395, 0.7004, 0.7243], ["Sn", 0.1138, 0.0612, 0.9232], ["O", 0.7474, 0.0058, 0.9443], ["Zn", 0.5164, 0.5554, 0.5341], ["O", 0.3632, 0.4693, 0.7085], ["O", 0.0873, 0.8808, 0.9402], ["O", 0.5075, 0.5844, 0.65], ["O", 0.6927, 0.9065, 0.756], ["O", 0.1593, 0.2931, 0.7134], ["Sn", 0.1495, 0.3316, 0.8454], ["O", 0.8739, 0.6641, 0.7931], ["O", 0.1947, 0.0611, 0.5812], ["O", 0.2378, 0.4644, 0.6376], ["O", 0.0939, 0.6373, 0.5515], ["Zn", 0.7604, 0.9359, 0.6466], ["O", 0.2436, 0.2944, 0.5636], ["O", 0.4633, 0.0183, 0.9057], ["O", 0.6134, 0.4554, 0.5725], ["O", 0.0753, 0.0077, 0.4661], ["O", 0.7354, 0.275, 0.9217], ["Zn", 0.9417, 0.708, 0.9012], ["O", 0.9269, 0.6334, 0.6314], ["O", 0.7196, 0.1883, 0.5589], ["O", 0.6109, 0.8276, 0.8337], ["O", 0.2583, 0.2007, 0.8132], ["Sn", 0.613, 0.1254, 0.5113], ["O", 0.8868, 0.3795, 0.9862], ["O", 0.9308, 0.415, 0.692], ["O", 0.6835, 0.3859, 0.6952], ["Zn", 0.2444, 0.6329, 0.856], ["O", 0.9775, 0.1669, 0.6421], ["Zn", 0.8398, 0.0533, 0.5594], ["Sn", 0.9391, 0.5151, 0.8276], ["Sn", 0.0108, 0.792, 0.8031], ["O", 0.412, 0.0177, 0.627], ["O", 0.5697, 0.7262, 0.5635], ["Sn", 0.1053, 0.1221, 0.6911], ["O", 0.4594, 0.3047, 0.6355], ["O", 0.313, 0.462, 0.9599], ["O", 0.2205, 0.2082, 0.4698], ["Sn", 0.1095, 0.059, 0.8066], ["Zn", 0.3936, 0.1781, 0.5952], ["O", 0.7164, 0.0944, 0.6818], ["Zn", 0.528, 0.7475, 0.6215], ["Zn", 0.4558, 0.7585, 0.8385], ["O", 0.4644, 0.1887, 0.5397], ["O", 0.9999, 0.8564, 0.5297], ["O", 0.5393, 0.5199, 0.4758], ["O", 0.2546, 0.8718, 0.5498], ["Zn", 0.8267, 0.2526, 0.8106], ["O", 0.5111, 0.0422, 0.4688], ["O", 0.183, 0.8764, 0.8014], ["O", 0.987, 0.3872, 0.8739], ["Zn", 0.7531, 0.7297, 0.8355], ["Sn", 0.6287, 0.9989, 0.8089], ["Sn", 0.7099, 0.8007, 0.5356], ["O", 0.1223, 0.6239, 0.6804], ["O", 0.7187, 0.5275, 0.9553], ["Zn", 0.5497, 0.3699, 0.8318], ["Sn", 0.9648, 0.7479, 0.5831], ["Sn", 0.9852, 0.756, 0.6836], ["O", 0.1967, 0.9544, 0.6776], ["O", 0.9462, 0.9667, 0.7881], ["Sn", 0.7817, 0.3712, 0.5544], ["O", 0.0264, 0.2109, 0.9559], ["O", 0.7334, 0.1316, 0.78], ["Sn", 0.7743, 0.5142, 0.7295], ["Sn", 0.596, 0.4274, 0.6344], ["O", 0.7204, 0.9772, 0.5215], ["O", 0.9966, 0.1242, 0.5473], ["O", 0.3736, 0.8815, 0.9891], ["O", 0.4592, 0.068, 0.8092], ["Zn", 0.4242, 0.8444, 0.9218], ["O", 0.6708, 0.7705, 0.4762], ["O", 0.2425, 0.2358, 0.8967], ["O", 0.0707, 0.8328, 0.6252], ["O", 0.6977, 0.0666, 0.8635], ["O", 0.0711, 0.785, 0.7393], ["Sn", 0.8248, 0.2551, 0.6726], ["O", 0.8946, 0.9189, 0.6885], ["O", 0.5294, 0.7422, 0.9547], ["O", 0.8531, 0.6789, 0.5345], ["O", 0.7254, 0.3698, 0.8421], ["O", 0.9333, 0.1722, 0.7219], ["O", 0.4139, 0.1822, 0.7105], ["O", 0.0139, 0.2182, 0.8107], ["O", 0.7023, 0.2289, 0.4705], ["Sn", 0.3172, 0.6137, 0.6686], ["Sn", 0.3577, 0.1086, 0.8622], ["O", 0.7656, 0.3466, 0.6218], ["Zn", 0.3976, 0.2078, 0.7699], ["O", 0.4852, 0.2436, 0.8734], ["Sn", 0.1225, 0.993, 0.5257], ["Sn", 0.6087, 0.1371, 0.9151], ["Sn", 0.2466, 0.8719, 0.7374], ["O", 0.2423, 0.0717, 0.9657], ["Zn", 0.836, 0.9743, 0.8891], ["Zn", 0.0325, 0.3479, 0.7518], ["Zn", 0.2742, 0.7092, 0.5337], ["Sn", 0.4957, 0.0225, 0.6844], ["O", 0.8866, 0.8595, 0.4453], ["O", 0.7918, 0.6596, 0.4174], ["O", 0.3792, 0.3634, 0.4424], ["O", 0.2192, 0.1957, 0.6437], ["O", 0.8126, 0.5864, 0.8726], ["O", 0.0973, 0.4504, 0.7988], ["Sn", 0.0951, 0.2177, 0.5927], ["O", 0.0327, 0.3934, 0.5952], ["Zn", 0.6537, 0.7672, 0.7187]]}, "definitions": "The barrier for holes is the channel's valence edge less the insulator's, and that for electrons is the insulator's conduction edge less the channel's. By our own rule, the glass's valence edge passes over one filled level for every 20 anions, which in oxides usually puts it 0.2 to 0.7 eV under the highest, and with nitrogen can put it further. Its conduction edge passes over up to as many empty levels that are spread over fewer than ten atoms.", "notes_on_the_results": {"why_null": "Most of this design's stacks have no gap, so charge can cross their interfaces and pin the line-up. The mean barriers are left null, as are those of each stack with no gap."}, "run_times": ["r²SCAN and HSE06 on the channel's crystal in our DFT code (8 atoms): 26 s on 16 vCPUs (Intel Xeon).", "melt, quench and vibrations of the glass with PET-MAD, 6 runs (117 atoms): 1,052 to 2,542 s each on 4 vCPUs (AMD EPYC, Intel Xeon).", "r²SCAN relaxation of the glass in our DFT code, 6 runs (117 atoms): 129 to 874 s each on 16 vCPUs (AMD EPYC, Intel Xeon).", "levels of the glass in our DFT code, once with HSE06 and twice with dielectric-dependent PBE0, 6 runs (117 atoms): 450 to 841 s each on 16 vCPUs (AMD EPYC, Intel Xeon).", "melt and quench of the insulator on the channel with PET-MAD, 10 runs (234 atoms): 573 to 1,590 s each on 16 vCPUs (AMD EPYC, Intel Xeon).", "r²SCAN relaxation of the stack in our DFT code, 10 runs (234 atoms): 119 to 229 s each on 16 vCPUs (AMD EPYC, Intel Xeon)."]}